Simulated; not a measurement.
{"formula": "InSe", "space_group": "C2/m", "property": "point defect", "of": {"defect": "Se vacancy"}, "method": {"name": "DD-RSH-CAM supercell at one k-point, with the atoms held where r²SCAN+rVV10 left them after a search in PBEsol, and corrected for its size", "program": "VASP 6.6.1, with our DFT code for the band gap and the permittivities, and pydefect 0.10.1 for the correction", "known_error": "Seven anion vacancies' levels were 0.2 eV from measured ones on average."}, "notes": ["Charges from +2 to −2 were calculated, in a supercell of 48 atoms whose images lie 11.1 Å apart. There, at one mean-value k-point, away from Γ, VASP relaxed 15 defect structures with PBEsol, and then, with r²SCAN+rVV10, the best at each charge that the defect held. A relaxation stops, often at its first step in the second functional, once it is predicted to gain under 4 meV more in the first or 8 meV in the second, and that gain is counted. One that runs out of steps may have up to 50 meV left. The size correction (after Kumagai and Oba) uses a static permittivity of 11 to 20 by axis.", "The remaining notes are on the crystal's structure and ground state.", "The gap in r²SCAN+rVV10 is typically 20 to 30% too narrow, by our tests."], "caution": "The crystal's structure or ground state is in some doubt; see the notes after the results.", "values": {"host_band_gap_eV": 1.68, "stable_charges": [2, 0], "transition_levels": [{"charges": "+2/0", "above_valence_band_eV": 0.74, "below_conduction_band_eV": 0.94}]}, "structure": {"cell": {"a": 11.752, "b": 4.106, "c": 4.711, "beta": 110.35}, "sites": [["In", "4i", 0.1131, 0, 0.4644], ["Se", "4i", 0.3424, 0, 0.8506]], "relaxed_in": "r²SCAN+rVV10", "starting_structure": "a calculated one from the Materials Project"}, "ground_state": {"method": "r²SCAN+rVV10", "program": "our DFT code", "energy_above_hull_meV_per_atom": 14, "magnetic_order": "none"}, "notes_on_the_results": {"notes": ["VASP then ran DD-RSH-CAM on three of the defect's structures and on the perfect cell, with the atoms held. Those are the states that were stable in r²SCAN or might become so, and the hybrid hasn't tested any other charge. The valence-band top is the perfect cell's highest level, moved by r²SCAN's step from its k-point to the true top, and the gap of 1.7 eV is DD-RSH-CAM's by our DFT code. DD-RSH-CAM's share of exact exchange falls from 100% at short range to 10% at long range, which is the inverse of the crystal's electronic permittivity, and is half way between at 0.4 Å.", "As the Fermi level rises through the gap, the defect's charge goes from +2 to 0. (+2/0) lies 0.74 eV above the valence-band top and 0.94 eV below the conduction-band bottom. It takes more than one electron at once (negative U), and there the charge +1 lies 0.15 eV higher. No negative state was found to be stable in the gap.", "Counting from the valence-band top, the study from r²SCAN+rVV10's energies, in HSE06's gap of 1.6 eV, has (+2/0) at 0.54 eV. That puts (+2/0) 1.03 eV below HSE06's conduction-band bottom.", "At a charge of 0, its 3 nearest In (at first 2.68 Å away) move by up to 0.7 Å outwards and 0.5 Å inwards. At a charge of +2, its 3 nearest In (at first 2.68 Å away) move by 0.5 to 0.7 Å outwards.", "The remaining notes are on the crystal's structure and ground state.", "The crystal lies 14 meV per atom above another structure of this formula, one from the Materials Project in space group R3m."]}, "run_times": {"this_property": ["Our DFT code, r²SCAN DFPT permittivity and Born charges with their ground state (4 atoms, 147 k-points, 784-point k-mesh for the density and further k-points of its own for the field's response): 30 s on 16 vCPUs (AMD EPYC).", "Our DFT code, RPA@r²SCAN dielectric matrix at one q-point with its ground state (4 atoms, 6 k-points, 957 empty bands, 150 eV screening cutoff): 9 s on 16 vCPUs (AMD EPYC).", "Our DFT code, DD-RSH-CAM single point (4 atoms, 147 k-points): 39 s on 16 vCPUs (AMD EPYC).", "Our DFT code, DD-RSH-CAM's screened stand-in single point with band energies (4 atoms, 147 k-points, bands at 8 k-points): 98 s on 16 vCPUs (AMD EPYC).", "Our DFT code, r²SCAN single point, 2 runs (4 atoms): 6 s (100 k-points) and 10 s (360 k-points) on 4 vCPUs (AMD EPYC).", "Our DFT code, r²SCAN single point with band energies, 5 runs (4 atoms): from 6 s (100 k-points, bands at 11 k-points) to 10 s (100 k-points, bands at 156 k-points) on 4 vCPUs (AMD EPYC), summing to 38 s.", "Our DFT code, HSE06 single point with band energies (4 atoms, 147 k-points, bands at 8 k-points): 80 s on 16 vCPUs (AMD EPYC).", "Our DFT code, r²SCAN DFPT Γ-point phonons, permittivity and Born charges with their ground state (4 atoms, 147 k-points, 784-point k-mesh for the density and further k-points of its own for the field's response): 34 s on 16 vCPUs (AMD EPYC).", "pydefect, finite-size charge corrections, 18 runs: 2 to 5 s each on 4 vCPUs, summing to 47 s.", "Its runs, timed or not, include those on the perfect crystal, and the semilocal search for the defect's structures."]}}